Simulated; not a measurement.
{"formula": "K3Ce2YO6", "space_group": "C2/m", "property": "electric field gradients and quadrupole couplings", "method": {"name": "r²SCAN+U (U = 1 eV on Ce)", "program": "dft", "known_error": "In our tests on 74 crystals, none a known magnet or with a U, 83 quadrupole couplings lay typically 10% from the measured ones, but small ones can be far off, and in four salts with nearly degenerate d orbitals Fe's Mössbauer splittings were mostly 1.6 to 3 times too large."}, "notes": ["The gradients are for atoms at rest. Vzz is the tensor's principal value of largest size. A coupling is the size of eQVzz/h, for the isotope's tabulated quadrupole moment Q (Stone, IAEA, INDC(NDS)-0833, 2021). A site's number counts its element's sites in the structure's order.", "Spin–orbit coupling is left out, which can move the gradients at and beside Ce. In our tests it moved some heavy elements' by next to nothing, and Bi's in Bi₂Se₃ by over half.", "The gradients are those of the magnetic state, whose order, uneven filling of the orbitals or slight distortion can give a site a gradient or an asymmetry that the structure's symmetry forbids. Where it makes a site's atoms differ, the largest is given. An NQR line leaves out the hyperfine field of that order, which would split it.", "The remaining notes are on the crystal's structure and ground state.", "In our tests on UO₂, CeO₂ and CeF₃, the gap in r²SCAN+U was about 1 to 3 eV too narrow (against the measured gaps in Chen and Kaltsoyannis, J. Phys. Chem. C 126, 11426, 2022; Lukens et al., Chemical Science, 2023; and Itoh et al., Journal of Luminescence, 2009).", "r²SCAN+U can choose the wrong magnetic order, or give one to a crystal that really has none."], "caution": "The crystal's structure or ground state is in some doubt; see the notes after the results.", "values": {"sites": {"K1": {"Vzz_1e21_V_per_m2": -3.17, "asymmetry": 0.08, "Vzz_axis": "at 41° to its shortest bond (to O)", "isotope": "39K", "quadrupole_coupling_size_MHz": 4.62, "highest_NQR_line_MHz": 2.31}, "K2": {"Vzz_1e21_V_per_m2": -3.01, "asymmetry": 0.01, "Vzz_axis": "at 50° to its shortest bond (to O)", "isotope": "39K", "quadrupole_coupling_size_MHz": 4.39, "highest_NQR_line_MHz": 2.19}, "Ce": {"Vzz_1e21_V_per_m2": null}, "Y": {"Vzz_1e21_V_per_m2": 6.95, "asymmetry": 0.02}, "O1": {"Vzz_1e21_V_per_m2": 0.84, "asymmetry": 0.77, "isotope": "17O", "quadrupole_coupling_size_MHz": 0.522, "highest_NQR_line_MHz": 0.143}, "O2": {"Vzz_1e21_V_per_m2": 0.91, "asymmetry": 0.75, "isotope": "17O", "quadrupole_coupling_size_MHz": 0.561, "highest_NQR_line_MHz": 0.155}}}, "structure": {"cell": {"a": 6.222, "b": 10.776, "c": 6.545, "beta": 108.47}, "sites": [["K", "2a", 0, 0, 0], ["K", "4g", 0, 0.3354, 0], ["Ce", "4h", 0, 0.1668, 0.5], ["Y", "2d", 0, 0.5, 0.5], ["O", "4i", 0.2419, 0, 0.6898], ["O", "8j", 0.2241, 0.3393, 0.6902]], "relaxed_in": "r²SCAN+U (U = 1 eV on Ce)", "starting_structure": "a calculated one from the Alexandria database"}, "ground_state": {"method": "r²SCAN+U", "program": "dft", "energy_above_hull_meV_per_atom": 6, "magnetic_order": "antiferromagnetic"}, "notes_on_the_results": {"notes": ["In 10²¹ V/m², Vzz comes out as +17.2 (asymmetry 0.00) at Ce. That isn't given as a value, since the f shell may be partly filled, and this calculation can't be relied on for which of its orbitals are filled.", "The remaining notes are on the crystal's structure and ground state.", "The electrons with a U may settle in several states, and this is the lowest that a search found in this cell."]}, "run_times": {"this_property": ["r²SCAN+U single point with electric field gradients (12 atoms, 192 k-points, spin-polarised): 77 s on 16 vCPUs (Intel Xeon)."]}}